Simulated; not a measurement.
{"formula": "AlSbO4", "space_group": "Pnc2", "property": "relaxed structure and formation energy", "method": {"name": "r²SCAN", "program": "dft", "known_error": "On oxides and halides in our tests, it missed measured formation enthalpies by 0.07 eV per atom and volumes by 1% on average. Its competing phases and elements may have used any of our builds. Put on one zero, their energies agreed within 0.13 meV per atom in nine of ten, but about one magnetic run in fifty ended in another state."}, "notes": ["A learned potential took the relaxation's first steps, and DFT finished it. No distortion of lower symmetry was looked for, except any that an order of spins or orbitals brings, so the crystal may be unstable against one.", "The values with spin–orbit coupling rest on a further run, with no atom moved. All the others leave it out.", "The hull is built from a list of measured and predicted phases of these elements, in the same method. Most of those were relaxed by a learned potential and then loosely by DFT, which in a few left the potential's cell as it was.", "A label such as O1 counts that element's sites, in the structure's order.", "The formation energy is relative to fcc Al, rhombohedral Sb and O₂ molecules.", "The gap in r²SCAN is typically 20 to 30% too narrow, by our tests."], "structure": {"cell": {"a": 4.881, "b": 4.489, "c": 5.518}, "sites": [["Al", "2a", 0, 0, 0], ["Sb", "2b", 0.5, 0, 0.3214], ["O", "4c", 0.1667, 0.2341, 0.2735], ["O", "4c", 0.3201, 0.7258, 0.5472]], "relaxed_in": "r²SCAN", "before_relaxation": {"source": "a calculated one from the Alexandria database", "space_group": "Pnc2", "cell": {"a": 4.937, "b": 4.545, "c": 5.575}, "sites": [["Al", "2a", 0, 0, 0], ["Sb", "2b", 0.5, 0, 0.322], ["O", "4c", 0.1663, 0.2344, 0.2727], ["O", "4c", 0.3186, 0.725, 0.548]]}}, "values": {"formation_energy_eV_per_atom": -2.279, "energy_above_hull_meV_per_atom": 34, "cohesive_energy_eV_per_atom": 5.2, "band_gap_eV": 2.86, "gap_is_direct": false, "least_direct_gap_eV": 2.94, "density_g_per_cm3": 5.84, "volume_Å3_per_atom": 10.07, "magnetic_order": "none", "formation_energy_with_spin_orbit_eV_per_atom": -2.273, "band_gap_with_spin_orbit_eV": 2.87, "least_direct_gap_with_spin_orbit_eV": 2.95, "dimensions_of_bonding": 3, "is_polar": true, "nearest_neighbours_Å": {"Al–O": 1.88, "Sb–O": 1.95}, "neighbours": {"Al": "6 O (2 at 1.88, 2 at 1.91 and 2 at 2.01 Å) [AlO₆ octahedron, angles 81 to 98°]", "Sb": "6 O (2 at 1.95, 2 at 1.96 and 2 at 2.02 Å) [SbO₆ octahedron, angles 79 to 101°]", "O1": "2 Al at 1.91 and 2.01 Å and 1 Sb at 1.95 Å", "O2": "1 Al at 1.88 Å and 2 Sb at 1.96 and 2.02 Å"}, "shortest_distances_of_other_pairs_Å": {"Al–Sb": 3.02, "Al–Al": 3.56, "Sb–Sb": 3.56}, "lowest_mixture_of_other_formulas": [{"formula": "Sb2O5", "space_group": "C2/c", "share_of_atoms": 0.583, "formation_energy_eV_per_atom": -1.415}, {"formula": "Al2O3", "space_group": "R-3c", "share_of_atoms": 0.417, "formation_energy_eV_per_atom": -3.308, "structure_is_from": "the Materials Project"}], "energy_above_that_mixture_meV_per_atom": -75}, "notes_on_the_results": {"notes": ["Through its 6 O, Al shares edges with 2 Sb, and corners with 4 Al (Al–O–Al 130°) and 4 Sb. Through its 6 O, Sb shares edges with 2 Al, and corners with 4 Al and 4 Sb (Sb–O–Sb 127°).", "The crystal lies 34 meV per atom above another structure of this formula, one from OQMD in space group I4_1md. That structure has a formation energy of −2.314 eV per atom and 10.2 Å³ per atom, and is listed with 12 atoms in its primitive cell. On its own mesh of k-points, that structure's gap is 2.3 eV in r²SCAN.", "No moments survive from a start with parallel spins.", "The band gap is indirect, from a point near k = (0, 0.33, 0) to Γ. The least direct gap lies at Γ. Here k is in the reciprocal axes of the conventional cell."]}, "run_times": {"relaxation_and_ground_state": ["The learned potential PET-MAD, first guess at the structure, which DFT may not use (12 atoms): 9 s on 4 vCPUs (AMD EPYC).", "r²SCAN single point, 3 runs (12 atoms): from 6 s (48 k-points) to 11 s (300 k-points) on 4 vCPUs, summing to 27 s.", "r²SCAN relaxation (12 atoms, 72 k-points, 6 steps): 10 s on 4 vCPUs (AMD EPYC).", "r²SCAN single point with band energies, 2 runs (12 atoms, 72 k-points): 7 s (bands at 11 k-points) and 14 s (bands at 115 k-points) on 4 vCPUs (AMD EPYC).", "r²SCAN+SOC single point with band energies (12 atoms, 48 k-points, bands at 15 k-points): 9 s on 16 vCPUs (AMD EPYC).", "Together these used 6.9 vCPU-minutes."]}}